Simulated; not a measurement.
{"formula": "TlCdPS4", "space_group": "P2_1/m", "property": "electric field gradients and quadrupole couplings", "method": {"name": "r²SCAN+rVV10", "program": "dft", "known_error": "In our tests on 74 crystals, 83 quadrupole couplings of various elements lay typically 10% from the measured ones, and within 25% four times in five, though small ones can be far off."}, "notes": ["The gradients are for atoms at rest. Vzz is the tensor's principal value of largest size. A coupling is the size of eQVzz/h, for the isotope's tabulated quadrupole moment Q (Stone, IAEA, INDC(NDS)-0833, 2021). A site's number counts its element's sites in the structure's order.", "Spin–orbit coupling is left out, which can move the gradients at and beside Tl. In our tests it moved some heavy elements' by next to nothing, and Bi's in Bi₂Se₃ by over half.", "We haven't compared a gradient at Tl with measurement, so the known error doesn't cover it.", "The remaining notes are on the crystal's structure and ground state.", "The gap in r²SCAN+rVV10 is typically 20 to 30% too narrow, by our tests."], "caution": "Some of these results are doubtful; see the notes after them.", "structure": {"cell": {"a": 6.204, "b": 6.642, "c": 8.318, "beta": 107.43}, "sites": [["Tl", "2e", 0.2476, 0.25, 0.0667], ["Cd", "2e", 0.2342, 0.25, 0.5492], ["P", "2e", 0.7898, 0.25, 0.6777], ["S", "2e", 0.5823, 0.25, 0.4357], ["S", "2e", 0.6073, 0.25, 0.8427], ["S", "4f", 0.0077, 0.007, 0.7152]], "relaxed_in": "r²SCAN+rVV10", "starting_structure": "a calculated one from the Alexandria database"}, "values": {"sites": {"Tl": {"Vzz_1e21_V_per_m2": 6.76, "asymmetry": 0.0}, "Cd": {"Vzz_1e21_V_per_m2": -6.92, "asymmetry": 0.54}, "P": {"Vzz_1e21_V_per_m2": -0.65, "asymmetry": 0.97}, "S1": {"Vzz_1e21_V_per_m2": 18.3, "asymmetry": 0.47, "Vzz_axis": "towards a neighbouring P", "isotope": "33S", "quadrupole_coupling_size_MHz": 30.7, "highest_NQR_line_MHz": 15.9}, "S2": {"Vzz_1e21_V_per_m2": 17.9, "asymmetry": 0.19, "Vzz_axis": "towards a neighbouring P", "isotope": "33S", "quadrupole_coupling_size_MHz": 30.0, "highest_NQR_line_MHz": 15.1}, "S3": {"Vzz_1e21_V_per_m2": 15.8, "asymmetry": 0.12, "Vzz_axis": "towards a neighbouring P", "isotope": "33S", "quadrupole_coupling_size_MHz": 26.4, "highest_NQR_line_MHz": 13.2}}}, "ground_state": {"method": "r²SCAN+rVV10", "program": "dft", "energy_above_hull_meV_per_atom": 17, "magnetic_order": "none"}, "notes_on_the_results": {"notes": ["By Löwdin's projections, S1's p orbital along the axis of Vzz holds 1.18 electrons, and the two across it 1.77 each on average; S2's p orbital along the axis of Vzz holds 1.18 electrons, and the two across it 1.73 each on average; S3's p orbital along the axis of Vzz holds 1.22 electrons, and the two across it 1.72 each on average. These counts move charge from anions to cations, so they compare only between sites with like neighbours, and to about 0.03 electron. In our tests such counts followed large changes of a gradient, but not always those of about 10%.", "Where the asymmetry is near 1, Vzz's sign and axis say little.", "The remaining notes are on the crystal's structure and ground state.", "The crystal's relaxation moved far from the starting structure."]}, "run_times": {"this_property": ["r²SCAN+rVV10 single point with electric field gradients (14 atoms, 120 k-points): 8 s on 16 vCPUs (Intel Xeon).", "r²SCAN+rVV10 single point (14 atoms, 120 k-points): 14 s on 16 vCPUs (Intel Xeon).", "Together these used 5.9 vCPU-minutes."]}}